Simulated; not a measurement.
{"formula": "RhZn4", "space_group": "I4/m", "property": "orbital make-up of the electronic states", "method": {"name": "r²SCAN, with Löwdin's projections of the states", "program": "our DFT code", "known_error": "In our tests on 61 crystals, our DFT code and VASP agreed within 0.05 eV on a centre and 1 point on a share nine times in ten, but another choice of orbitals often changes a share by 10 to 60% of itself, and typically moves a centre by 0.1 eV, or by 0.3 for an early metal's d and 0.7 for a metal's p."}, "notes": ["Our DFT code projects the states on free atoms' orbitals, made orthogonal by Löwdin's method, and our own script averages over energy, so counts and shares are approximate.", "A shell's centre is the mean energy of the middle 80% of its filled states, over all its element's atoms, and its marks are the means around their 10% and 90% points. Its count includes its share of the bonds, so a formally empty shell has one too.", "In our tests against measurement (in arXiv:1505.05245 and arXiv:2007.11150), r²SCAN put the d states of Zn and Cd 1.6 to 3.2 eV too high.", "Energies are from the Fermi level, and states are counted down to −12 eV, or −17 for Zn 3d. A shell may have gaps between its marks, so its centre is a mean and needn't be a level. Weight in a distant band can pull a mark far out, and the centre too.", "Densities of states are of both spins, and are converged to about 5%, except beside narrow peaks and in dips. Those at the Fermi level are averaged over about 0.1 eV, so beside a steep edge they take in its tail."], "caution": "Some of these results are doubtful; see the notes after them.", "structure": {"cell": {"a": 6.085, "c": 3.677}, "sites": [["Rh", "2a", 0, 0, 0], ["Zn", "8h", 0.2048, 0.3981, 0]], "relaxed_in": "r²SCAN", "starting_structure": "a calculated one from the Alexandria database"}, "values": {"filled_shells": {"Rh 4d": {"electrons_per_atom": 8.9, "centre_eV": -2.3, "lower_mark_eV": -4.9, "upper_mark_eV": -1.0}, "Zn 3d": {"electrons_per_atom": 10.0, "centre_eV": -7.54, "lower_mark_eV": -8.2, "upper_mark_eV": -6.9}}, "states_at_the_fermi_level_per_eV_per_atom": 0.31, "mean_states_per_eV_per_atom_in_ranges_from_the_fermi_level": {"−1.5 to 0 eV": 0.44, "−0.3 to 0 eV": 0.35, "0 to 0.3 eV": 0.26, "0 to 1.5 eV": 0.24}, "shares_at_the_fermi_level_percent": {"Rh 4d": 31, "Zn 3d": 2, "the rest": 67}, "states_at_the_fermi_level_per_eV_per_atom_of_its_element": {"Rh 4d": 0.48, "Zn 3d": 0.008}}, "ground_state": {"method": "r²SCAN", "program": "our DFT code", "energy_above_hull_meV_per_atom": 40, "magnetic_order": "none"}, "notes_on_the_results": {"notes": ["Within 1.5 eV of the Fermi level the density of states, per eV and atom and averaged over about 0.1 eV, is highest (0.72) at the lower end of that range. Within 1.5 eV of the Fermi level it is lowest (0.20) at +0.60 eV.", "The rest of the states lies in shells that aren't named, such as most elements' outer s, or in no orbital, as between the atoms. At the Fermi level it is so large that the named shells are a poor description. Most metals' empty p shells aren't projected on, so their neighbours' counts and shares take in part of that weight."]}, "run_times": {"this_property": ["Our DFT code, r²SCAN single point with density of states (5 atoms, 11×11×11 k-mesh, 21×21×21 k-mesh for the density of states): 15 s on 16 vCPUs (AMD EPYC)."]}}